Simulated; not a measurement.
{"formula": "K4OsO4", "space_group": "I4/m", "property": "Mössbauer parameters", "of": {"nucleus": "189Os"}, "method": {"name": "r²SCAN", "program": "dft", "known_error": "These runs use the DFT code's usual PAW data, as the ground state did."}, "notes": ["The parameters are for atoms at rest. Velocities are for the γ ray of 36.2 keV. The coupling is eQVzz, for the ground level's tabulated quadrupole moment Q of +860 mb (Stone, IAEA, INDC(NDS)-0833, 2021).", "The hyperfine field rests on the calculated magnetic order, leaves out its orbital and dipolar parts, which can be as large, and isn't given as a value. It has hardly been tested at this nucleus, and may be several times off.", "The isomer shift is against a source of ¹⁸⁹Ir, from the density at the nucleus by a straight line that is fitted to the measured shifts of 5 sites. So few sites, none of them in an alloy, make the known error itself unsure, and three of them are complex ions, which we calculated in salts of our own choice. We haven't compared this nucleus's calculated couplings with measured ones.", "Spin–orbit coupling is left out, which can move the gradients at and beside Os. In our tests it moved some heavy elements' by next to nothing, and Bi's in Bi₂Se₃ by over half.", "The gradients are those of the magnetic state, whose order, uneven filling of the orbitals or slight distortion can give a site a gradient or an asymmetry that the structure's symmetry forbids.", "The gradient at Os depends on how its open d shell is filled, which spin–orbit coupling, left out here, can change. In our tests on four salts of Fe with nearly degenerate d orbitals, the splittings were mostly 1.6 to 3 times too large.", "The remaining notes are on the crystal's structure and ground state.", "With spin–orbit coupling a gap in r²SCAN is usually too narrow, so it needn't be nearer the real one than the gap without.", "The magnetic orders were compared without spin–orbit coupling, which is strong on Os, and can change which is lowest.", "r²SCAN can choose the wrong magnetic order, or give one to a crystal that really has none."], "caution": "The crystal's structure or ground state is in some doubt; see the notes after the results.", "values": {"sites": {"Os": {"isomer_shift_mm_per_s": -1.94, "quadrupole_coupling_mm_per_s": 21.81, "Vzz_1e21_V_per_m2": 30.6, "asymmetry": 0, "Vzz_axis": "along c", "contact_hyperfine_field_T": null}}}, "structure": {"cell": {"a": 7.76, "c": 5.413}, "sites": [["K", "8h", 0.2062, 0.4105, 0], ["Os", "2a", 0, 0, 0], ["O", "8h", 0.0745, 0.767, 0]], "relaxed_in": "r²SCAN", "starting_structure": "a guess, made by putting other elements into another crystal's structure, and relaxing or resizing it with learned potentials"}, "ground_state": {"method": "r²SCAN", "program": "dft", "energy_above_hull_meV_per_atom": 0, "magnetic_order": "antiferromagnetic"}, "notes_on_the_results": {"notes": ["At Os the calculation gives a contact hyperfine field of size 21.2 T.", "By Löwdin's projections in the DFT code, Os's d orbitals hold 6.07 electrons, and dxy + dx²−y² − (dxz + dyz)/2 − dz² is −1.18, with z along the axis of Vzz. These counts move charge from anions to cations, so they compare only between sites with like neighbours, and to about 0.03 electron. A positive imbalance makes Vzz more positive, but uneven p orbitals, which aren't counted, often outweigh it.", "The remaining notes are on the crystal's structure and ground state.", "Without a U, the gap in r²SCAN of a compound with moments on an open d shell can be several times too narrow."]}, "run_times": {"this_property": ["r²SCAN single point with electric field gradients (18 atoms, 128 k-points, spin-polarised): 21 s on 16 vCPUs (Intel Xeon).", "r²SCAN single point (18 atoms, 128 k-points, spin-polarised): 52 s on 16 vCPUs (Intel Xeon).", "Together these used 19 vCPU-minutes."]}}